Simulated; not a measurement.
{"fragment": "CoCl", "formula": "CoCl", "covered_by": "I*, 6 in the cell, or 5.1 a nm²", "face": "CoSi(100)", "about": "Part of a network of reactions for the thermal atomic layer deposition of CoSi on itself. The slab was cut from the crystal at rev-vdW-DF2's lattice (a = 4.419 Å), and is 7.5 Å thick, with its lowest 50% of atoms held and Co and Si outermost. In rev-vdW-DF2 it had the lowest surface energy, by only 1 to 3%, of 29 endings of 6 low-index faces that aren't polar, each in its smallest cell, at chemical potentials midway between those of the film's equilibria with its two neighbouring solids. In rev-vdW-DF2's tests of this slab with Cl, CO and an adatom, a finer k-mesh than the energies' moved an energy of adsorption by up to 0.008 eV (0.5%), a wider cell (where the site was the same) by 0.005 eV (0.3%), and more held layers by 0.01 eV (0.7%), where the percentages are of those energies' mean size. The clean slab has no moment in rev-vdW-DF2, but r²SCAN+rVV10 has a magnetic state that is 20 meV an atom lower, which isn't used.", "method": "Plane-wave PAW DFT in our DFT code. rev-vdW-DF2 made the structures and vibrations, from starts that learned potentials proposed, and r²SCAN+rVV10, optB88-vdW and RPBE are single points on those structures. optB88-vdW is close kin to rev-vdW-DF2, so their agreement shows little. RPBE has no dispersion, so it binds large fragments too weakly, to the slab and to each other. A star marks what is adsorbed. Energies are electronic, with no zero-point energy unless they say so. PET-MAD ran with D3 dispersion. The slab is Co48Si48, with its lowest 48 atoms held, in a cell of 1.17 nm² by 22.5 Å, with a dipole correction. Its k-mesh is 2×2 shifted for structures and 3×3 for energies, which are extrapolated from a Gaussian smearing of 0.2 eV. Each energy had a search for lower electronic states. rev-vdW-DF2's also tested for a magnet, and the other methods have spin only where it found one. In a bond or a structure the slab's atoms are marked (s) and the layer's (l), and z is from the slab's highest atom under the layer alone. Atoms count as bonded within 1.22 times the sum of their covalent radii plus 0.1 Å, and hollows of different stacking aren't told apart. Wavenumbers are with the slab held still, so by the reduced mass the stretch of a bond to one of its atoms is too low, by up to about half where that atom is much the lighter. The layer is held still too, so the stretch of a heavy atom's bond to one of its light atoms can be several times too low. The layer's copies are spectators, and whatever the equation names is added to them. Every structure has that same count, which stay whole on the slab but are arranged anew, and its energy is taken against the layer alone, as its own search arranged it, which needn't be the lowest way. What is added can squeeze the spectators into the rest of a small cell, which can cost more than on a wide face at this coverage. Only a metal atom that is added, bare or in a complex, may bond to spectators, and not if one of its ligands is their like. Any other bond to one counts as another species, and so as another step. Whether such a layer would form, or last at a process's temperature, isn't tested here.", "the_layer_alone_in_rev-vdW-DF2": {"copies_by_their_bonds": {"I to 1 Co and 1 Si": 6}}, "known_errors": ["Against 9 binding energies of H, O and small molecules on Ru, Rh and Ir, derived from measurements, the mean absolute error was 0.33 eV (29% of the mean size) in rev-vdW-DF2, 0.49 (43%) in r²SCAN+rVV10, 0.33 (29%) in optB88-vdW and 0.29 (25%) in RPBE. In rev-vdW-DF2, all of them were too strong. RPBE's error is mostly that of NH₃ and two alkanes, which it binds too weakly or not at all. In rev-vdW-DF2, 7 differences between them of over 0.2 eV (0.61 on average) were 25% off, and 100% had the right sign. So rev-vdW-DF2 missed our pass mark (0.2 eV and 25%, with differences under 50% off and 85% right in sign). Trends between faces are barely tested. No measured case had a halogen, a precursor or a large ligand, or was on Mo or a compound.", "In all 26 whole reactions that were checked against tabulated enthalpies (of metal halides, carbonyls and RuO₄), all four methods put the way from the gaseous precursor to the film too far uphill, by a mean 1.6 to 1.9 eV a molecule (47% to 57% of the mean size). Their spread doesn't show this error, and how it's shared among the steps is unknown.", "That check is of clean faces. Among spectators only two values were checked, water's binding among O on Ru and CO's barrier to burning among O on Rh (with 0.44 of a layer, against the measured 0.5), and the mean absolute error was 0.18 eV (20% of the mean size) in rev-vdW-DF2, 0.33 (37%) in r²SCAN+rVV10, 0.18 (21%) in optB88-vdW and 0.27 (30%) in RPBE. These are too few for a pass.", "A lower arrangement may exist. A fragment that is no step's reactant has seldom had such a start.", "Of 161 random states and tops on covered faces, a search twice as long from another seed found one lower by over 0.1 eV for 29 (18%), by 1.12 eV at most, and only a higher one for 25. It found one for 1 of the 2 that had none.", "In 14 random cases with no spin in the narrower cells, VASP's r²SCAN+rVV10 gave the saddles' heights over their two ends within 0.008 eV of this program's on average (1.0% of their mean size), and 0.04 eV at worst."], "search": "The learned potential PET-MAD relaxed 68 starts, and then 32 changes to the lowest. Some were set aside, as it broke up (3 starts); a spectator rose out of contact with the slab (1 start). Another learned potential relaxed the lowest again. DFT relaxed 5 of the proposed structures.", "reaction": "Co(solid) + HCl(g) → CoCl* + 0.5 H2(g)", "its_energy_eV": {"covered": {"rev-vdW-DF2": -0.4, "r²SCAN+rVV10": -0.29, "optB88-vdW": -0.38, "RPBE": 0.37, "range": "0.77 eV, 214% of their mean size (0.11 eV without RPBE)", "signs": "differ, but only by RPBE's"}, "clean": {"rev-vdW-DF2": -0.84, "optB88-vdW": -0.91, "RPBE": -0.59}}, "rise_from_the_clean_face_eV": {"rev-vdW-DF2": 0.44, "r²SCAN+rVV10": 0.38, "optB88-vdW": 0.54, "RPBE": 0.95, "range": "0.57 eV, 99% of their mean size (0.16 eV without RPBE)", "signs": "agree"}, "in_rev-vdW-DF2": {"bonded": "Co to 3 Co and 2 Si; Cl to 1 Co; Co to a spectator's I (×2)", "bonded_on_the_clean_face": "Co to 3 Co and 2 Si; Cl to 1 Co", "bonds_to_the_slab_Å": {"Co1–Si(s)": [2.22, 2.28], "Co1–Co(s)": [2.61, 2.65, 2.77], "Cl2–Co(s)": [2.22]}, "own_bonds_Å": {"Co1–Cl2": 2.33}, "bader_charge_e": -0.47, "bader_charges_e": {"Co1": 0.03, "Cl2": -0.5}, "work_function_eV": {"the_layer_alone": 5.25, "with_it": 5.14}, "moment_of_the_cell_μB": 0.21, "wavenumbers_cm-1": "108 167 189 210 233 270", "to_the_nearest_spectators_Å": ["Co1–I(l) 2.52", "Co1–I(l) 2.54", "Cl2–I(l) 3.65"], "structure_Å": "Co1 0.00 0.00 1.18; Cl2 -2.10 -0.28 2.15; Co(s) 0.15 -1.48 -0.97; Si(s) -0.88 0.76 -0.78; Si(s) 1.87 0.10 -0.01; Co(s) -2.36 -0.87 0.03; Co(s) 0.76 2.23 -0.04; I(l) 0.67 -2.22 2.18; I(l) 1.05 1.91 2.49; I(l) -5.42 1.23 2.29"}, "notes": ["The solid metal has r²SCAN+rVV10's own change with spin, which is larger than rev-vdW-DF2's. So no energy against it is given in that method where the surface takes rev-vdW-DF2's."], "notes_on_the_results": {"doubts": ["CoCl* has a moment, but r²SCAN+rVV10 would make the whole slab a magnet. So that method ran without spin, and its energy includes rev-vdW-DF2's change with spin, of 0.00 eV.", "CoCl* on the clean face has a moment, but r²SCAN+rVV10 would make the whole slab a magnet. So that method ran without spin, and its energy includes rev-vdW-DF2's change with spin, of -0.07 eV."]}, "run_times": ["a search for a fragment's layers with the learned potential PET-MAD (108 atoms): 1,968 s on 16 vCPUs (AMD EPYC).", "anneals by molecular dynamics, and relaxations with a learned potential, and not DFT (102 atoms): 133 s on one shared H100.", "relaxations with a learned potential, and not DFT, 2 runs (102 to 104 atoms): 1 to 2 s each on one shared H100.", "rev-vdW-DF2 relaxation of a slab in our DFT code, 10 runs (102 to 104 atoms): 78 to 533 s each on 16 vCPUs (AMD EPYC, Intel Xeon).", "rev-vdW-DF2 single point on a slab in our DFT code, with a search for lower electronic states, 3 runs (102 to 104 atoms): 55 to 477 s each on 16 vCPUs (AMD EPYC, Intel Xeon).", "a search for a fragment's poses with the learned potential PET-MAD (98 atoms): 263 s on 16 vCPUs (AMD EPYC).", "a search for a fragment's poses among spectators with the learned potential PET-MAD (104 atoms): 294 s on 16 vCPUs (AMD EPYC).", "r²SCAN+rVV10 single point on a slab in our DFT code, with a search for lower electronic states, 2 runs (102 to 104 atoms): 138 to 220 s each on 16 vCPUs (AMD EPYC).", "optB88-vdW single point on a slab in our DFT code, with a search for lower electronic states (102 atoms): 56 s on 16 vCPUs (AMD EPYC).", "RPBE single point on a slab in our DFT code, with a search for lower electronic states (102 atoms): 61 s on 16 vCPUs (AMD EPYC).", "rev-vdW-DF2 single point on a slab in our DFT code, with a search for lower electronic states, 2 runs (104 atoms): 268 to 342 s each on 32 vCPUs (AMD EPYC, Intel Xeon).", "rev-vdW-DF2 force constants of an adsorbate by finite differences in our DFT code (104 atoms): 1,104 s on 16 vCPUs (Intel Xeon).", "optB88-vdW single point on a slab in our DFT code, with a search for lower electronic states (104 atoms): 407 s on 32 vCPUs (Intel Xeon).", "RPBE single point on a slab in our DFT code, with a search for lower electronic states (104 atoms): 499 s on 32 vCPUs (Intel Xeon)."]}